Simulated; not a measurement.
{"formula": "Sc2ZrPdCu2Al3", "space_group": "Amm2", "property": "plasma frequency and Fermi velocity", "method": {"name": "r²SCAN", "program": "The DFT code and BoltzTraP2 26.3.1", "known_error": "In our tests on 28 metals, its plasma frequencies missed the measured ones by 13% in the median and were mostly too high, most of all in the magnets Fe and FeSn, at 1.7 and 2.6 times the measured."}, "notes": ["BoltzTraP2 interpolated the bands from 225 irreducible k-points. The sums over the Fermi surface are at 300 K, without spin–orbit coupling. The plasma frequency is Drude's, unscreened. All electrons are taken to have one mean free path λ, which isn't calculated. Correlations that make electrons heavier are left out."], "structure": {"cell": {"a": 4.092, "b": 11.395, "c": 6.548}, "sites": [["Sc", "4d", 0, 0.2114, 0], ["Zr", "2a", 0, 0, 0.3683], ["Pd", "2a", 0, 0, 0.7968], ["Cu", "4e", 0.5, 0.167, 0.2908], ["Al", "2b", 0.5, 0, 0.0393], ["Al", "4e", 0.5, 0.1223, 0.6653]], "relaxed_in": "r²SCAN", "starting_structure": "a calculated one from the Open Quantum Materials Database"}, "values": {"plasma_frequency_eV": 3.41, "rms_fermi_velocity_1e5_m_per_s": 3.41, "resistivity_times_mean_free_path_1e-16_ohm_m2": 15.4, "lowest_plasma_frequency_eV": 3.1, "highest_plasma_frequency_eV": 3.85, "resistivity_times_mean_free_path_along_best_axis_1e-16_ohm_m2": 11.7, "resistivity_times_mean_free_path_along_worst_axis_1e-16_ohm_m2": 18.6}, "ground_state": {"method": "r²SCAN", "program": "dft", "energy_above_hull_meV_per_atom": 20, "magnetic_order": "none"}, "notes_on_the_results": {"notes": ["The plasma frequency is 3.85 eV along a, 3.24 along c and 3.10 along b, with a root mean square of 3.41. On their own k-mesh, these sums have 0.65 states per eV and atom at the Fermi level.", "The resistivity times λ is 11.7 × 10⁻¹⁶ Ω m² along a, 17.9 along b and 18.6 along c, with a harmonic mean of 15.4."]}, "run_times": {"this_property": ["r²SCAN single point with band energies (9 atoms, 288 k-points, bands at 96 k-points): 33 s on 4 vCPUs (AMD EPYC).", "r²SCAN single point with band energies, 2 runs (9 atoms, 288 k-points): 15 s (bands at 225 k-points) and 27 s (bands at 320 k-points) on 16 vCPUs (AMD EPYC).", "BoltzTraP2, band interpolation and Boltzmann transport, 2 runs (9 atoms): 3 s (6 bands, 96 irreducible k-points) and 4 s (7 bands, 225 irreducible k-points) on 4 vCPUs (AMD EPYC).", "Together these used 14 vCPU-minutes."]}}